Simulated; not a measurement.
{"formula": "ScAl3C3", "space_group": "P6_3/mmc", "property": "Pockels effect", "method": {"name": "the symmetry of the structure as r²SCAN relaxed it, within 0.03 Å", "program": "dft", "known_error": "It is exact for that structure, but the relaxation can lose a weak distortion, and can't find one that the starting structure's symmetry forbids."}, "notes": ["The remaining notes are on the crystal's structure and ground state.", "In an intermetallic compound, boride, carbide or silicide of a transition metal, the gap in r²SCAN can be too wide as well as too narrow."], "values": {"largest_r_pm_per_V": 0.0, "largest_n3r_pm_per_V": 0.0, "largest_n3r_over_the_permittivity_along_the_field_pm_per_V": 0.0}, "structure": {"cell": {"a": 3.346, "c": 16.722}, "sites": [["Sc", "2a", 0, 0, 0], ["Al", "2c", "1/3", "2/3", 0.25], ["Al", "4f", "1/3", "2/3", 0.6295], ["C", "2d", "1/3", "2/3", 0.75], ["C", "4f", "1/3", "2/3", 0.0869]], "relaxed_in": "r²SCAN", "starting_structure": "a calculated one from the Materials Project"}, "ground_state": {"method": "r²SCAN", "program": "dft", "energy_above_hull_meV_per_atom": 0, "magnetic_order": "none"}, "notes_on_the_results": {"notes": ["It is zero, since the crystal has an inversion centre.", "The remaining notes are on the crystal's structure and ground state.", "The crystal's relaxation began in space group P6_3mc with 14 atoms in the primitive cell, and ended within 0.03 Å of the higher symmetry of space group P6_3/mmc."]}}